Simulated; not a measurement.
{"material": "amorphous B₅₃C₂₆H₁₆Si₅ at 2.004 g/cm³", "nominal_atomic_percent": {"B": 53.0, "C": 26.0, "H": 16.0, "Si": 5.0}, "how_its_cells_were_made": "Learned potentials (NEPs) cooled 6 melts of about 114 atoms (starting temperature 3000 to 3300 K) at 6.6 to 120 K/ps, at the stated density. Of several coolings of each, the amorphous one of lowest energy was annealed by the learned potential PET-MAD. The amorphous ones were 6 from NEP89. VASP, in r²SCAN+rVV10 without spin, then relaxed each glass's atoms at 0 K. Springs hindered gas molecules from forming while it was hot. The density is an input. So fast a quench leaves far more dangling bonds than a real film has, and the composition may really crystallise or unmix.", "cell": "Number 1 of 6. One cell's values scatter about the glass's.", "atoms_in_the_cell": {"B": 60, "C": 29, "H": 18, "Si": 6}, "structure": {"method": "A learned potential's quench, last relaxed in r²SCAN+rVV10 by our DFT code.", "cubic_cell_side_angstrom": 9.935, "positions_angstrom": {"B": [[5.02, 1.48, 3.0], [3.88, 7.44, 4.59], [5.17, 4.2, 7.39], [7.88, 0.79, 7.05], [4.91, 4.06, 4.64], [8.16, 3.43, 8.85], [5.51, 9.67, 2.67], [4.16, 8.91, 1.96], [5.89, 2.76, 3.79], [6.31, 6.91, 2.49], [7.69, 4.88, 6.16], [3.71, 0.46, 2.78], [5.62, 2.79, 2.06], [9.66, 1.49, 1.95], [5.85, 0.13, 6.34], [9.61, 6.59, 5.01], [6.26, 5.53, 7.18], [9.74, 8.71, 1.03], [4.94, 7.95, 3.3], [7.8, 5.16, 7.97], [7.02, 9.3, 1.61], [1.76, 8.62, 5.81], [5.8, 2.58, 6.77], [3.21, 3.31, 4.61], [1.41, 2.4, 4.38], [7.18, 2.83, 1.55], [5.41, 4.31, 2.99], [9.69, 6.12, 1.44], [3.29, 6.39, 5.87], [7.74, 4.51, 1.84], [0.65, 2.61, 2.9], [3.05, 5.71, 7.45], [6.91, 2.06, 8.55], [2.39, 3.1, 3.11], [3.26, 4.6, 5.83], [4.56, 2.21, 4.74], [4.09, 4.46, 1.89], [5.44, 9.04, 0.91], [1.81, 3.64, 5.45], [8.7, 3.9, 7.19], [3.22, 0.4, 1.12], [7.61, 5.42, 3.81], [7.39, 3.12, 5.98], [3.89, 1.93, 1.65], [6.26, 4.51, 8.72], [4.75, 7.3, 1.56], [4.19, 1.17, 9.7], [0.44, 3.61, 1.56], [0.16, 1.2, 3.96], [8.51, 3.43, 0.58], [3.96, 0.25, 6.38], [6.5, 7.67, 0.89], [7.71, 8.69, 4.95], [7.7, 7.87, 2.08], [4.46, 9.62, 8.54], [1.57, 0.43, 0.7], [2.83, 0.14, 9.33], [8.52, 2.18, 7.56], [6.76, 8.49, 3.46], [6.01, 4.25, 5.93]], "C": [[7.7, 0.53, 0.62], [2.34, 7.36, 5.06], [5.59, 2.98, 8.36], [0.73, 9.74, 3.24], [4.91, 1.43, 6.07], [4.25, 2.5, 8.86], [4.9, 9.07, 7.12], [1.42, 0.84, 9.15], [5.48, 0.12, 9.63], [3.73, 5.96, 1.35], [0.47, 0.03, 1.72], [9.09, 8.03, 5.22], [2.98, 3.32, 1.67], [0.2, 8.68, 6.18], [8.27, 1.77, 1.34], [1.9, 6.15, 8.44], [7.34, 9.86, 5.96], [9.71, 3.11, 8.04], [9.26, 7.49, 1.94], [6.66, 5.31, 2.72], [6.68, 0.85, 9.5], [9.2, 4.68, 1.48], [7.37, 2.61, 4.43], [2.5, 0.02, 5.93], [3.19, 3.17, 8.29], [1.15, 6.64, 4.37], [8.63, 5.39, 4.88], [1.76, 3.72, 0.68], [3.63, 4.3, 7.44]], "H": [[8.43, 6.0, 8.53], [1.0, 6.27, 0.98], [3.22, 8.88, 9.03], [6.83, 7.23, 9.77], [1.45, 5.75, 3.81], [9.23, 4.51, 4.6], [0.09, 8.21, 7.17], [0.94, 5.68, 8.17], [9.76, 8.55, 9.77], [1.72, 7.23, 8.47], [1.03, 4.28, 6.06], [8.11, 3.12, 3.81], [5.98, 4.94, 9.79], [1.91, 0.79, 6.44], [8.52, 0.05, 0.07], [3.08, 6.16, 2.24], [9.91, 9.73, 6.36], [0.59, 0.43, 8.59]], "Si": [[1.47, 2.74, 8.94], [8.29, 1.13, 4.85], [4.92, 7.16, 6.77], [0.12, 8.04, 3.53], [2.24, 0.44, 4.09], [2.26, 5.5, 0.24]]}}, "density": {"method": "It's an input.", "g_per_cm3": 2.0}, "pressure": {"method": "The static pressure at that density, in r²SCAN+rVV10 by our DFT code.", "known_error": "It was within 1.5 GPa of VASP's in 19 films. It depends on the quench, and isn't a prediction of a deposited film's stress.", "gpa": -3.7}, "thermal_conductivity": {"method": "Calculated by the harmonic theory of Allen and Feldman, in r²SCAN+rVV10 without spin, by our plane-wave PAW DFT code. That relaxed the cell's atoms again at its volume, to 0.003 eV/Å, and found its force constants by perturbation theory, at 500 eV and the k-point (¼, ¼, ¼). They were interpolated to 4×4×4 wavevectors. The long-ranged forces of the Born charges are left out in this cell, where the filled and empty levels at that k-point, which may be a defect's, lie within 0.5 eV, and the levels there are smeared by 0.05 eV. A mode's diffusivity sums its couplings to the others by the heat flux, and we gave that sum's delta function a Gaussian's standard deviation of 2 meV, which is four spacings of the lower half of the modes. The modes have Bose–Einstein statistics, and the structure is frozen at every temperature. Anharmonicity, the long free paths of sound waves, any electrons' heat and a film's interfaces are left out.", "known_error": "It failed its check, and can read far too low. For 17 films of silicon nitride, silicon and carbon at room temperature, it gave a median 0.7 of the measured value, and 0.4 to 1.0 for eight in ten. It told them apart no better than one constant does. Hydrogenated silicon came out at a third of the measured value, and a bulk diamond-like carbon at under a tenth. Three carbon films read 0.8 to 1.5 at room temperature, and 0.4 to 0.9 at 100 K.", "cautions": ["Some of these results are doubtful; see the notes after them."], "at_300_k_w_per_m_k": 1.1, "along_x_y_and_z_at_300_k_w_per_m_k": [1.3, 1.08, 0.919], "by_temperature_w_per_m_k": {"100 K": 0.38, "150 K": 0.623, "200 K": 0.824, "250 K": 0.98, "300 K": 1.1, "400 K": 1.26, "500 K": 1.36, "600 K": 1.42}, "notes_on_the_results": {"cautions": ["In this cell, halving or doubling the Gaussian changes the value at 100 K by 16%."]}}, "run_times": ["r²SCAN+rVV10 relaxation, perturbation theory and Allen–Feldman sums in our DFT code (113 atoms): 406 s on 16 vCPUs (AMD EPYC)."]}